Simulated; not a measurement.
{"formula": "ScAl2Si", "space_group": "I4/mmm", "property": "plasma frequency and Fermi velocity", "method": {"name": "r²SCAN", "program": "The DFT code and BoltzTraP2 26.3.1", "known_error": "In our tests on 28 metals, its plasma frequencies missed the measured ones by 13% in the median and were mostly too high, most of all in the magnets Fe and FeSn, at 1.7 and 2.6 times the measured."}, "notes": ["BoltzTraP2 interpolated the bands from 278 irreducible k-points. The sums over the Fermi surface are at 300 K, without spin–orbit coupling. The plasma frequency is Drude's, unscreened. All electrons are taken to have one mean free path λ, which isn't calculated. Correlations that make electrons heavier are left out."], "values": {"plasma_frequency_eV": 5.67, "rms_fermi_velocity_1e5_m_per_s": 8.77, "resistivity_times_mean_free_path_1e-16_ohm_m2": 14.0, "lowest_plasma_frequency_eV": 5.53, "highest_plasma_frequency_eV": 5.74, "resistivity_times_mean_free_path_along_best_axis_1e-16_ohm_m2": 13.6, "resistivity_times_mean_free_path_along_worst_axis_1e-16_ohm_m2": 14.2}, "structure": {"cell": {"a": 3.842, "c": 9.021}, "sites": [["Sc", "2a", 0, 0, 0], ["Al", "4d", 0, 0.5, 0.25], ["Si", "2b", 0, 0, 0.5]], "relaxed_in": "r²SCAN", "starting_structure": "a calculated one from the Alexandria database"}, "ground_state": {"method": "r²SCAN", "program": "dft", "energy_above_hull_meV_per_atom": 72, "magnetic_order": "none"}, "notes_on_the_results": {"notes": ["The plasma frequency is 5.74 eV in the ab plane and 5.53 along c, with a root mean square of 5.67. On their own k-mesh, these sums have 0.27 states per eV and atom at the Fermi level.", "The resistivity times λ is 14.2 × 10⁻¹⁶ Ω m² in the ab plane and 13.6 along c, with a harmonic mean of 14.0."]}, "run_times": {"this_property": ["r²SCAN single point with band energies, 3 runs (4 atoms, 600 k-points): from 6 s (bands at 108 k-points) to 10 s (bands at 320 k-points) on 4 vCPUs (AMD EPYC), summing to 26 s.", "BoltzTraP2, band interpolation and Boltzmann transport, 2 runs (4 atoms, 4 bands): 8 s (278 irreducible k-points) and 9 s (108 irreducible k-points) on 4 vCPUs (Intel Xeon).", "Together these used 2.9 vCPU-minutes."]}}